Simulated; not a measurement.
{"formula": "BiZnIn2O6", "space_group": "R3", "property": "Bader charges", "method": {"name": "r²SCAN, with Bader's analysis of the density", "program": "our DFT code", "known_error": "In our tests on over 100 crystals, our DFT code's and VASP's mean charges of an element differed by 0.01 e in the median, and by about 0.3 e at most, in perchlorates, where our DFT code's match a calculation with all the electrons."}, "notes": ["A Bader charge is not an oxidation state: in a salt it's usually smaller, and in an alloy it also counts how the atoms share the space.", "Our own script averages the atoms' charges, and gives any maximum of the density on a bond between two like atoms of a non-metal or metalloid to those atoms.", "The values leave out spin–orbit coupling.", "The remaining notes are on the crystal's structure and ground state.", "The gap of an oxide of Zn, Cd, In or tetravalent Sn in r²SCAN is often half the real one.", "r²SCAN can choose the wrong magnetic order, or give one to a crystal that really has none."], "caution": "The crystal's structure or ground state is in some doubt; see the notes after the results.", "structure": {"cell": {"a": 5.526, "c": 14.569}, "sites": [["Bi", "3a", 0, 0, 0], ["Zn", "3a", 0, 0, 0.4994], ["In", "3a", 0, 0, 0.2144], ["In", "3a", 0, 0, 0.7182], ["O", "9b", 0.0053, 0.7015, 0.111], ["O", "9b", 0.0515, 0.3722, 0.2759]], "relaxed_in": "r²SCAN", "starting_structure": "a calculated one from the Alexandria database"}, "values": {"mean_charges_e": {"Bi": 2.14, "Zn": 1.37, "In": 1.95, "O": -1.24}, "mean_basin_volumes_Å3": {"Bi": 15.7, "Zn": 9.7, "In": 12.0, "O": 13.2}}, "ground_state": {"method": "r²SCAN", "program": "our DFT code", "energy_above_hull_meV_per_atom": 97, "magnetic_order": "antiferromagnetic"}, "notes_on_the_results": {"notes": ["The remaining notes are on the crystal's structure and ground state.", "By the formula's charges, its Bi has a partly filled s shell, so in the real crystal those ions may split into two valences, and have no moments. In our tests the lowest forms of BaBiO₃, SrBiO₃ and BiO₂ had two Bi sites and no moments."]}, "run_times": {"this_property": ["Our DFT code, r²SCAN single point with Bader charges (20 atoms, 392 k-points, spin-polarised): 3.6 min on 16 vCPUs (AMD EPYC)."]}}